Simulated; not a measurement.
{"formula": "La5AuGe3", "space_group": "P-62m", "property": "Mössbauer parameters", "of": {"nucleus": "197Au"}, "method": {"name": "r²SCAN", "program": "dft", "known_error": "Those of linear gold(I) were 11 to 38% too small, and those of square-planar gold(III) up to 1.9 mm/s off, most of all where the measured one is near zero. These runs use the DFT code's usual PAW data, as the ground state did."}, "notes": ["The hyperfine field rests on the calculated magnetic order, leaves out its orbital and dipolar parts, which can be as large, and isn't given as a value. It has hardly been tested at this nucleus, and may be several times off.", "Spin–orbit coupling is left out, which can move the gradients at and beside Au. In our tests it moved some heavy elements' by next to nothing, and Bi's in Bi₂Se₃ by over half.", "The gradients are those of the magnetic state, whose order, uneven filling of the orbitals or slight distortion can give a site a gradient or an asymmetry that the structure's symmetry forbids.", "The line was fitted to shifts from −1.47 to +2.45 mm/s, so one outside that range may be further off.", "The remaining notes are on the crystal's structure and ground state.", "r²SCAN can give a metal moments that are too large, or that the real one lacks, and can choose the wrong order."], "values": {"sites": {"Au": {"isomer_shift_mm_per_s": null, "quadrupole_splitting_mm_per_s": -0.59, "Vzz_1e21_V_per_m2": -5.53, "asymmetry": 0, "Vzz_axis": "along c (towards a neighbouring Au)", "contact_hyperfine_field_T": null}}}, "structure": {"cell": {"a": 9.293, "c": 6.85}, "sites": [["La", "3f", 0.2648, 0, 0], ["La", "3g", 0.7103, 0, 0.5], ["La", "4h", "1/3", "2/3", 0.2314], ["Au", "2e", 0, 0, 0.2804], ["Ge", "3f", 0.6144, 0, 0], ["Ge", "3g", 0.3733, 0, 0.5]], "relaxed_in": "r²SCAN", "starting_structure": "a guess, made by putting other elements into a known structure and scaling its cell"}, "ground_state": {"method": "r²SCAN", "program": "dft", "energy_above_hull_meV_per_atom": 119, "magnetic_order": "ferromagnetic"}, "notes_on_the_results": {"notes": ["The parameters are for atoms at rest. Velocities are for the γ ray of 77.3 keV. The splitting has the sign of eQVzz, for the ground level's tabulated quadrupole moment Q of +547 mb (Stone, IAEA, INDC(NDS)-0833, 2021).", "At Au the isomer shift comes out as +8.79 mm/s.", "At Au, a coarser mesh of k-points changes the quadrupole splitting by 0.05 mm/s.", "At Au the calculation gives a contact hyperfine field of −14.1 T, counted as positive along the crystal's net spin moment.", "By Löwdin's projections in the DFT code, Au's d orbitals hold 9.63 electrons, and dxy + dx²−y² − (dxz + dyz)/2 − dz² is 0.00, with z along the axis of Vzz. These counts move charge from anions to cations, so they compare only between sites with like neighbours, and to about 0.03 electron. A positive imbalance makes Vzz more positive, but uneven p orbitals, which aren't counted, often outweigh it.", "The isomer shift is against a source in Pt, from the density at the nucleus by a straight line that is fitted to the measured shifts of 12 sites. It misses those by nearly a fifth of their range, so the shift isn't given as a value.", "The remaining notes are on the crystal's structure and ground state.", "The crystal's relaxation began in space group P6_3/mcm with 18 atoms in the primitive cell, and didn't keep that symmetry."]}, "run_times": {"this_property": ["r²SCAN single point with electric field gradients (36 atoms, 144 k-points, spin-polarised): 8.8 min on 16 vCPUs (Intel Xeon).", "r²SCAN single point with electric field gradients on a coarser k-mesh as a check (36 atoms, 75 k-points, spin-polarised): 2.1 min on 16 vCPUs (Intel Xeon).", "r²SCAN single point (36 atoms, 144 k-points, spin-polarised): 9.7 min on 16 vCPUs (Intel Xeon).", "Together these used 5.5 vCPU-hours."]}}